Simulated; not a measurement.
{"formula": "FeIBr5", "space_group": "C2/c", "property": "orbital make-up of the electronic states", "method": {"name": "r²SCAN+U+rVV10 (U = 2.5 eV on Fe), with Löwdin's projections of the states", "program": "our DFT code", "known_error": "In our tests on eleven compounds of Cr to Ni, VASP's U, which acts on other orbitals than our DFT code's, gave the d states 1 to 9 points more of the valence edge, in one made the lowest empty state another band's, and moved the d states' centre up by up to 0.4 eV and the anion's p down by up to 0.6 in the five where those were compared, while another choice of orbitals often changes a share by 10 to 60% of itself."}, "notes": ["Our DFT code projects the states on free atoms' orbitals, made orthogonal by Löwdin's method, and our own script averages over energy, so counts and shares are approximate.", "A shell's centre is the mean energy of the middle 80% of its filled states, over all its element's atoms, and its marks are the means around their 10% and 90% points. Its count includes its share of the bonds, so a formally empty shell has one too.", "Energies are from the Fermi level, and states are counted down to −12 eV, or −17 for I 5p and Br 4p. A shell may have gaps between its marks, so its centre is a mean and needn't be a level. Weight in a distant band can pull a mark far out, and the centre too.", "The U lowers the filled states of the shell that it acts on and raises the empty ones, so these figures depend on its size.", "Densities of states are of both spins, and are converged to about 5%, except beside narrow peaks and in dips. Those at the Fermi level are averaged over about 0.1 eV, so beside a steep edge they take in its tail.", "The rest of the states lies in shells that aren't named, such as most elements' outer s, or in no orbital, as between the atoms. Most metals' empty p shells aren't projected on, so their neighbours' counts and shares take in part of that weight.", "These states are calculated without spin–orbit coupling, which would split Br 4p and I 5p.", "The remaining notes are on the crystal's structure and ground state.", "r²SCAN+U+rVV10 can choose the wrong magnetic order, or give one to a crystal that really has none."], "caution": "The crystal's structure or ground state is in some doubt; see the notes after the results.", "structure": {"cell": {"a": 10.251, "b": 10.154, "c": 9.646, "beta": 108.63}, "sites": [["Fe", "4e", 0, 0.2384, 0.25], ["I", "4c", 0.25, 0.25, 0], ["Br", "4e", 0, 0.7341, 0.25], ["Br", "8f", 0.1311, 0.4025, 0.1642], ["Br", "8f", 0.1248, 0.1121, 0.4431]], "relaxed_in": "r²SCAN+U+rVV10 (U = 2.5 eV on Fe)", "starting_structure": "a calculated one from the Alexandria database"}, "values": {"filled_shells": {"Fe 3d": {"electrons_per_atom": 5.9, "centre_eV": -6.4, "lower_mark_eV": -7.2, "upper_mark_eV": -2.4}, "I 5p": {"electrons_per_atom": 4.5, "centre_eV": -3.71, "lower_mark_eV": -6.5, "upper_mark_eV": -1.2}, "Br 4p": {"electrons_per_atom": 5.4, "centre_eV": -2.69, "lower_mark_eV": -5.0, "upper_mark_eV": -1.3}}, "states_at_the_fermi_level_per_eV_per_atom": 0.23, "mean_states_per_eV_per_atom_in_ranges_from_the_fermi_level": {"−1.5 to 0 eV": 0.5, "−0.3 to 0 eV": 0.13, "0 to 0.3 eV": 0.23, "0 to 1.5 eV": 0.71}, "shares_at_the_fermi_level_percent": {"I 5p": 36, "Br 4p": 34, "Fe 3d": 26, "the rest": 4}, "states_at_the_fermi_level_per_eV_per_atom_of_its_element": {"Fe 3d": 0.42, "I 5p": 0.59, "Br 4p": 0.11}}, "ground_state": {"method": "r²SCAN+U+rVV10", "program": "our DFT code", "energy_above_hull_meV_per_atom": 109, "magnetic_order": "antiferromagnetic"}, "notes_on_the_results": {"notes": ["Within 1.5 eV of the Fermi level the density of states, per eV and atom and averaged over about 0.1 eV, is highest (1.96) at +1.25 eV. It stays above half of that from +1.02 to +1.43 eV. Within 1.5 eV of the Fermi level it is lowest (0.061) at −0.45 eV.", "The remaining notes are on the crystal's structure and ground state.", "The crystal's relaxation moved far from the starting structure.", "The electrons with a U may settle in several states, and this is the lowest that a search found in this cell.", "The crystal comes out as a metal with its U, which suits insulators: a U favours moments, and an order of charges or orbitals that would open a gap can be missed."]}, "run_times": {"this_property": ["Our DFT code, r²SCAN+U+rVV10 single point with density of states (28 atoms, 4×4×4 k-mesh, 392-point k-mesh for the density of states, spin-polarised): 2.9 min on 16 vCPUs (AMD EPYC)."]}}